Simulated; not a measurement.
{"formula": "RbCuMgS2", "space_group": "Cmme", "property": "orbital make-up of the electronic states", "method": {"name": "r²SCAN+rVV10, with Löwdin's projections of the states", "program": "our DFT code", "known_error": "In our tests on 61 crystals, our DFT code and VASP agreed within 0.05 eV on a centre and 1 point on a share nine times in ten, but another choice of orbitals often changes a share by 10 to 60% of itself, and typically moves a centre by 0.1 eV, or by 0.3 for an early metal's d and 0.7 for a metal's p."}, "notes": ["Our DFT code projects the states on free atoms' orbitals, made orthogonal by Löwdin's method, and our own script averages over energy, so counts and shares are approximate.", "A shell's centre is the mean energy of the middle 80% of its filled states, over all its element's atoms, and its marks are the means around their 10% and 90% points. Its count includes its share of the bonds, so a formally empty shell has one too.", "Energies are from the valence-band top, and states are counted down to −12 eV, or −17 for Rb 4p and S 3p. A shell may have gaps between its marks, so its centre is a mean and needn't be a level. Weight in a distant band can pull a mark far out, and the centre too.", "The shares of the highest filled and the lowest empty state are means over any states that are degenerate with them. Those within 0.3 eV can differ, since a flatter band nearby can outweigh that state.", "These states are calculated without spin–orbit coupling, which would split Rb 4p.", "The remaining notes are on the crystal's structure and ground state.", "r²SCAN+rVV10 puts Cu's and Ag's filled d levels too high, so such a compound's gap is typically 0.6 to 1.1 eV too narrow, and can close."], "caution": "Some of these results are doubtful; see the notes after them.", "structure": {"cell": {"a": 6.154, "b": 13.719, "c": 5.615}, "sites": [["Rb", "4g", 0, 0.25, 0.2308], ["Cu", "4c", 0, 0, 0], ["Mg", "4b", 0.25, 0, 0.5], ["S", "8m", 0, 0.1069, 0.7218]], "relaxed_in": "r²SCAN+rVV10", "starting_structure": "a calculated one from the Alexandria database"}, "values": {"filled_shells": {"Rb 4p": {"electrons_per_atom": 6.0, "centre_eV": -10.91, "lower_mark_eV": -11.1, "upper_mark_eV": -10.8}, "Cu 3d": {"electrons_per_atom": 9.7, "centre_eV": -1.46, "lower_mark_eV": -3.2, "upper_mark_eV": -0.5}, "S 3p": {"electrons_per_atom": 5.3, "centre_eV": -2.56, "lower_mark_eV": -4.1, "upper_mark_eV": -0.7}}, "shares_within_0.3_eV_of_the_valence_band_top_percent": {"Cu 3d": 62, "S 3p": 25, "the rest": 13}, "shares_within_0.3_eV_of_the_conduction_band_bottom_percent": {"S 3p": 5, "the rest": 95}, "shares_of_the_highest_filled_state_percent": {"Cu 3d": 63, "S 3p": 23, "the rest": 14}, "shares_of_the_lowest_empty_state_percent": {"S 3p": 4, "the rest": 96}}, "ground_state": {"method": "r²SCAN+rVV10", "program": "our DFT code", "energy_above_hull_meV_per_atom": 12, "magnetic_order": "none"}, "notes_on_the_results": {"notes": ["The highest energy at which Rb 4p holds most of the states is −10.73 eV, and the next band begins 6.25 eV above that.", "The rest of the states lies in shells that aren't named, such as most elements' outer s, or in no orbital, as between the atoms. At the conduction-band bottom it is so large that the named shells are a poor description. Most metals' empty p shells aren't projected on, so their neighbours' counts and shares take in part of that weight.", "The remaining notes are on the crystal's structure and ground state.", "The crystal's relaxation began in space group P2/c with 10 atoms in the primitive cell, and ended within 0.03 Å of the higher symmetry of space group Cmme."]}, "run_times": {"this_property": ["Our DFT code, r²SCAN+rVV10 single point with density of states (10 atoms, 100 k-points, 800-point k-mesh for the density of states): 21 s on 16 vCPUs (Intel Xeon)."]}}